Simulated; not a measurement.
{"formula": "RbKCl2", "space_group": "R-3m", "property": "spin–orbit splittings at the band edges", "method": {"name": "r²SCAN with spin–orbit coupling", "program": "dft", "known_error": "In our tests on 11 semiconductors with no atom heavier than tellurium, r²SCAN's split-off energies were typically 5% under the measured ones (in Carrier and Wei, arXiv:cond-mat/0403409), while its gaps are usually too narrow, and its spin splittings have had only one test against measurement (Sakano et al., arXiv:1205.3005)."}, "notes": ["The bands, and so the gap, were made self-consistent with spin–orbit coupling, with no atom moved.", "The crystal has an inversion, which with time reversal keeps every level twofold, so no band's spins are split.", "The remaining notes are on the crystal's structure and ground state.", "The gap of a halide in r²SCAN+rVV10 is typically 25 to 35% too narrow, by our tests."], "caution": "The crystal's structure or ground state is in some doubt; see the notes after the results.", "values": {"r²SCAN_gap_without_the_coupling_eV": 5.76, "r²SCAN_gap_with_the_coupling_eV": 5.72, "valence_top_at": "Γ", "conduction_bottom_at": "Γ", "valence_split_off_energy_eV": 0.13, "valence_spin_splitting_meV": 0, "valence_spin_splitting_coefficient_α_eV_Å": 0, "conduction_spin_splitting_meV": 0, "conduction_spin_splitting_coefficient_α_eV_Å": 0}, "structure": {"cell": {"a": 4.511, "c": 22.194}, "sites": [["Rb", "3a", 0, 0, 0], ["K", "3b", 0, 0, 0.5], ["Cl", "6c", 0, 0, 0.2454]], "relaxed_in": "r²SCAN+rVV10", "starting_structure": "a calculated one from the Materials Project"}, "ground_state": {"method": "r²SCAN+rVV10", "program": "dft", "energy_above_hull_meV_per_atom": 5, "magnetic_order": "none"}, "notes_on_the_results": {"notes": ["Without the coupling, the valence edge at Γ has three levels within 6.8 meV. With it, the second pair of levels there lies 5.2 meV lower than the first, and the third 130 meV lower. That fits one threefold level which the crystal field has split, with a split-off energy of 127 meV, though the levels' orbitals weren't examined.", "Without the coupling, the conduction edge isn't a threefold level that lies clear of the other bands, so it gets no split-off energy.", "The remaining notes are on the crystal's structure and ground state.", "Learned potentials relaxed some other structures of this formula and put them higher, and DFT didn't calculate them, so one may still be lower."]}, "run_times": {"this_property": ["r²SCAN single point, 2 runs (4 atoms): 4 s (64 k-points) and 6 s (256 k-points) on 4 vCPUs (AMD EPYC).", "r²SCAN single point with band energies, 2 runs (4 atoms, 64 k-points): 4 s (bands at 3 k-points) and 6 s (bands at 68 k-points) on 4 vCPUs (AMD EPYC).", "r²SCAN+SOC single point with band energies (4 atoms, 64 k-points, with a search for the band edges over many further k-points): 6 s on 16 vCPUs (AMD EPYC).", "Together these used 2.9 vCPU-minutes."]}}